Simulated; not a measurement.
{"formula": "Ca2MgPd2", "space_group": "C2/c", "property": "electric field gradients and quadrupole couplings", "method": {"name": "r²SCAN", "program": "our DFT code", "known_error": "In our tests on 74 crystals, 83 quadrupole couplings of various elements lay typically 10% from the measured ones, and within 25% four times in five, though small ones can be far off."}, "notes": ["The gradients are for atoms at rest. Vzz is the tensor's principal value of largest size. A coupling is the size of eQVzz/h, for the isotope's tabulated quadrupole moment Q (Stone, IAEA, INDC(NDS)-0833, 2021).", "The gradient at Pd is what is left of large parts that cancel. In our repeats of gradients over 0.3 × 10²¹ V/m² that passed our other checks, our DFT code's and VASP's sizes differed by over a quarter at 3 of 36 sites of Pd and 12 of 55 of Pt."], "caution": "Some of these results are doubtful; see the notes after them.", "structure": {"cell": {"a": 10.21, "b": 5.753, "c": 8.004, "beta": 103.75}, "sites": [["Ca", "8f", 0.1496, 0.1396, 0.1484], ["Mg", "4e", 0, 0.6228, 0.25], ["Pd", "8f", 0.1338, 0.361, 0.5051]], "relaxed_in": "r²SCAN", "starting_structure": "a calculated one from the Alexandria database"}, "values": {"sites": {"Ca": {"Vzz_1e21_V_per_m2": 2.34, "asymmetry": 0.59, "isotope": "43Ca", "quadrupole_coupling_size_MHz": 2.31, "highest_NQR_line_MHz": 0.477}, "Mg": {"Vzz_1e21_V_per_m2": -1.91, "asymmetry": 0.28, "Vzz_axis": "at 22° to its shortest bond (to Pd)", "isotope": "25Mg", "quadrupole_coupling_size_MHz": 9.21, "highest_NQR_line_MHz": 2.72}, "Pd": {"Vzz_1e21_V_per_m2": -11.1, "asymmetry": 0.16, "isotope": "105Pd", "quadrupole_coupling_size_MHz": 176, "highest_NQR_line_MHz": 52.7}}}, "ground_state": {"method": "r²SCAN", "program": "our DFT code", "energy_above_hull_meV_per_atom": 9, "magnetic_order": "none"}, "notes_on_the_results": {"notes": ["At Ca and Pd, a coarser mesh of k-points may change the gradient by up to a quarter, or by 0.04 × 10²¹ V/m² where it is small.", "The remaining notes are on the crystal's structure and ground state.", "The crystal lies 9 meV per atom above another structure of this formula, one from the Materials Project in space group Immm."]}, "run_times": {"this_property": ["Our DFT code, r²SCAN single point with electric field gradients, 2 runs (10 atoms): 20 s (810 k-points) and 38 s (1,764 k-points) on 16 vCPUs (AMD EPYC)."]}}